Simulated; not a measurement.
{"formula": "Sc3CoCu2", "space_group": "Cmmm", "property": "magnetocrystalline anisotropy and orbital moments", "method": {"name": "r²SCAN with spin–orbit coupling, in the projected form, by second variation, summed by tetrahedra", "program": "dft", "known_error": "On 20 ferromagnetic metals in our tests, given their measured structures and orders, it had the measured easy direction for 16 and the anisotropy constant within a factor of two for 10, but another order can reverse its sign. r²SCAN has no unique form for spins that can tilt. On 60 random magnets with small cells, in the DFT code but with smearing, older PAW data and coarser k-meshes, the spin–orbit part in its multicollinear form, which we trust less, differed from the projected form's by a median of 21%, and had the other sign for 6. In the projected form, second variation came within 10% of self-consistent runs for 56 of the 58 of those that had both."}, "notes": ["In the calculated order, spins are parallel out to 6.40 Å, and opposed in all of the Co–Co pairs at 7.18 Å and in 2/3 at 7.86 Å. The real crystal's pattern can be another.", "The anisotropy is for 0 K, and includes the dipolar energy. We haven't tested the orbital moments against measurements.", "An element's sites are numbered as they come in the structure.", "The remaining notes are on the crystal's structure and ground state.", "r²SCAN puts the magnetic metals Cr, Fe and Co too low in energy beside many of their compounds, so one that has been made can seem unstable, most of all where that element is among its competing phases.", "r²SCAN can give a metal moments that are too large, or that the real one lacks, and can choose the wrong order."], "structure": {"cell": {"a": 4.551, "b": 13.616, "c": 3.2}, "sites": [["Sc", "2a", 0, 0, 0], ["Sc", "4i", 0, 0.3382, 0], ["Co", "2c", 0.5, 0, 0.5], ["Cu", "4j", 0, 0.164, 0.5]], "relaxed_in": "r²SCAN", "starting_structure": "a calculated one from the Alexandria database"}, "values": {"anisotropy_constant_MJ_per_m3": 0.031, "anisotropy_energy_meV_per_magnetic_atom": 0.019, "easy_axis": "c", "hard_axis": "a", "direction_is_clear_of_the_k_point_error": true, "orbital_moments_μB": {"spins along c": {"Sc1": -0.004, "Sc2": -0.003, "Co": 0.05, "Cu": -0.002}, "spins along b": {"Sc1": -0.008, "Sc2": -0.001, "Co": 0.048, "Cu": -0.001}}}, "ground_state": {"method": "r²SCAN", "program": "dft", "energy_above_hull_meV_per_atom": 11, "magnetic_order": "antiferromagnetic"}, "notes_on_the_results": {"notes": ["Spin–orbit coupling is added to the collinear state by second variation. In r²SCAN the spin moments within atomic spheres are Sc1 ±0.16, Sc2 ±0.12, Co ±1.36 μB.", "The easiest direction is c. Spins along b cost 0.0194 meV per magnetic atom more, and along a, the hardest, 0.0235. The barrier between the first two is K = 0.0313 MJ/m³, to within about 0.0037 from the k-points and how they are summed.", "In meV per magnetic atom, the energy along b less that along c is made of +0.0130 from spin–orbit coupling in second variation with smearing, −0.0003 from removing the smearing and +0.0066 from the dipolar fields between the atoms (without a sample's shape). Half the change in each element's spin–orbit energy is Sc +0.0048, Co +0.0223, Cu −0.0141. That splits what two elements cause together equally between them, and would add up to the first part if second order were exact.", "Orbital moments are means over a site's atoms, projected on orthogonalised (Löwdin) atomic orbitals, in second variation, and positive where parallel to the atom's spin.", "The dipolar part is summed over the spin density of the run without spin–orbit coupling. It leaves out each atom's field on itself, taking an atom to be all the points that lie nearest to it. With touching spheres as the atoms, it would be +0.0059 meV per magnetic atom, in place of +0.0066.", "In its projected form, r²SCAN sees the spin density only along the direction that is being tested, so a tilt of the spins away from that direction has no exchange field.", "The finest k-mesh has 1,536 points. The directions' energies are summed on it by tetrahedra, which have no smearing but converge more slowly with the k-mesh. The density, the spin and orbital moments and the elements' shares have a Gaussian smearing of 0.1 eV. The PAW data and the cutoff, of 561 eV, are the defaults of the DFT code.", "The remaining notes are on the crystal's structure and ground state.", "The crystal lies 11 meV per atom above another structure of this formula, one from OQMD in space group P4/mmm."]}, "run_times": {"this_property": ["r²SCAN single point (12 atoms, 192 k-points, spin-polarised): 19 s on 8 vCPUs (Intel Xeon).", "NumPy and SciPy, dipolar sum over the spin density: 4 s on 8 vCPUs (Intel Xeon).", "r²SCAN single point with force-theorem magnetic anisotropy, continued from the converged state (12 atoms, 192 k-points, 1,536-point k-mesh for the non-self-consistent bands, spin-polarised): 3.6 min on 8 vCPUs (Intel Xeon).", "Together these used 32 vCPU-minutes."]}}